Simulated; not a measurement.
{"formula": "MgNi2O4", "space_group": "Pnma", "property": "magnetic ground state among collinear orders", "method": {"name": "r²SCAN+U (U = 2.4 eV on Ni)", "program": "dft", "known_error": "On oxides and halides with a U in our tests, it told rightly whether a magnet has a net moment or is an antiferromagnet in 158 of 184, missed measured ordered moments by 0.3 μB on average, and gave an order to 10 of 11 that really have none. Its competing phases and elements may have used any of our builds. Put on one zero, their energies agreed within 0.13 meV per atom in nine of ten, but about one magnetic run in fifty ended in another state."}, "notes": ["The moments are spins alone, and a site's is that within a sphere whose radius is about 0.4 of its atom's shortest bond.", "A label such as Ni1 counts that element's sites, in the structure's order.", "The polarisation is averaged over about 0.1 eV."], "caution": "Some of these results are doubtful; see the notes after them.", "values": {"magnetic_order": "ferromagnetic", "kind_of_order_is_decided_in_this_method": true, "net_moment_μB_per_formula_unit": 2.0, "magnetisation_T": 0.37, "site_moments_μB": {"Ni1": 1.3, "Ni2": 0.92, "O3": -0.08, "O4": -0.19}, "spin_polarisation_at_fermi_level_percent": 100, "whole_band_gap_of_the_insulating_spin_eV": 2.91, "list_of_orders": [{"order": "parallel spins", "energy_meV_per_magnetic_atom": 0}, {"order": "spins opposed in none of the Ni1–Ni1 pairs at 2.87 Å, half of the Ni2–Ni2 pairs at 2.87 Å, all of the Ni1–Ni1 pairs at 2.93 Å, none of the Ni1–Ni2 pairs at 3.39 Å and none at 3.44 Å", "energy_meV_per_magnetic_atom": 20}, {"order": "spins opposed in none of the Ni1–Ni1 pairs at 2.87 Å, half of the Ni2–Ni2 pairs at 2.87 Å, none of the Ni1–Ni1 pairs at 2.93 Å, half of the Ni1–Ni2 pairs at 3.39 Å and none at 3.44 Å", "energy_meV_per_magnetic_atom": 21}, {"order": "spins opposed in all of the Ni1–Ni1 pairs at 2.87 Å, 3/4 of the Ni2–Ni2 pairs at 2.87 Å, half of the Ni1–Ni1 pairs at 2.93 Å, half of the Ni1–Ni2 pairs at 3.39 Å and half at 3.44 Å", "energy_meV_per_magnetic_atom": 66}]}, "structure": {"cell": {"a": 8.65, "b": 2.868, "c": 10.069}, "sites": [["Mg", "4c", 0.2494, 0.25, 0.1611], ["Ni", "4c", 0.0618, 0.25, 0.385], ["Ni", "4c", 0.0837, 0.25, 0.8991], ["O", "4c", 0.0964, 0.25, 0.5743], ["O", "4c", 0.2846, 0.25, 0.822], ["O", "4c", 0.381, 0.25, 0.531], ["O", "4c", 0.4752, 0.25, 0.2871]], "relaxed_in": "r²SCAN+U (U = 2.4 eV on Ni)", "starting_structure": "a calculated one from the Materials Project"}, "ground_state": {"method": "r²SCAN+U", "program": "dft", "energy_above_hull_meV_per_atom": 84}, "notes_on_the_results": {"notes": ["By their coarse meshes of k-points, the list's energies can be several meV off.", "Another structure of this formula, one from our own calculations in space group Imma, lies 80 meV per atom below the crystal.", "This is the lowest state found from 20 collinear starts. The list's distances and energies, per Ni, are from rougher runs with fewer k-points, on the structure relaxed from parallel spins. With the two compared states relaxed and with the full k-points, the best other state of short period (spins opposed in none of the Ni1–Ni1 pairs at 2.87 Å, none of Ni2–Ni2 at 2.87 Å, none of Ni1–Ni1 at 2.93 Å, all of Ni1–Ni2 at 3.39 Å and none at 3.44 Å) lies 34 meV per Ni higher. An order that turns over less often, as with two layers up and two down, or unevenly, as with one spin in four, lies closer to parallel spins, at +19.4 meV per Ni with the full k-points, but isn't counted as the best other state. At least one more order whose period is longer than the shortest in its direction lies closer too, and isn't counted either. The list leaves out further states, from +29 up.", "The electrons with a U may settle in several states, and this is the lowest that a search found in this cell.", "It is a half-metal, with its gap in the minority spin.", "The crystal comes out as a metal with its U, which suits insulators: a U favours moments, and an order of charges or orbitals that would open a gap can be missed."]}}